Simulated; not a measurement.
{"material": "amorphous SiO₂/largely crystalline HfO₂ with an oxide layer of 50% Ge and 50% Tl", "family": "dipole layers between amorphous silica and largely crystalline hafnia", "design": {"dopant": "Tl", "codopant": "Ge", "share": 50}, "added_cations_1e14_per_cm2": {"Ge": 3.63, "Tl": 3.63}, "method": "Learned potentials made this structure. NEP89 quenched the two films, and PET-MAD relaxed them, and then, with every mass set to 25 u, melted the middle of the stack at 5000 K, held it at 3200 K for 4.5 ps, cooled it to 1400 K in 9 ps and then to 100 K, and relaxed it. r²SCAN at 500 eV (PAW, Γ point, dipole correction) then relaxed it for up to 12 steps, towards 0.12 eV/Å. Atoms tagged 0 stayed where the potentials put them, and those tagged 2 moved as one body. The undoped stacks' and crystalline oxides' values were calculated beforehand in the DFT code, with the same PAW files. A threshold shift is the vacuum step of a blank, which is the same stack with a layer of HfO₂, less this stack's.", "check_against_measurements": "This method missed its check: for six elements, differences between mean shifts were 0.32 V off, where 0.25 was allowed and predicting no change gives 0.44. That supports a large change's direction, and not its size. The other quantities are unchecked. No measured shift was compared for Ge. No measured shift was compared for Tl.", "limits": "There is no silicon channel, gate metal or fixed charge, and the layer was put at the interface by hand. The potentials have no explicit long-range electrostatics. PET-MAD's energies favour large dipoles more than r²SCAN's do, so it probably exaggerates differences between layers. The slab's free faces can set its gap. The melt's height is fixed by an assumed volume for each oxide, which the added thickness mostly repeats.", "note": "This is one small glass. Its step scatters from glass to glass by 0.6 to 1.2 V, depending on the layer, so only the mean of many is a prediction. A state's shares are as the DFT code divides it among the atoms, and another division would give other shares.", "zero_of_the_shifts": "The blank only adds HfO₂ to HfO₂, which should shift nothing, yet its vacuum step lies 0.26 ± 0.05 V from that of the stack with no layer, for an unknown cause. So the zero of these shifts is unsure by about that much, and those from the blank were mostly more negative than the measured ones.", "threshold_shift_of_all_cells_V": {"mean": -0.809, "standard_error": 0.084, "cells": 128, "mean_from_the_stack_with_no_layer": -0.544}, "r2SCAN": {"vacuum_step_hafnia_less_silica_eV": -0.021, "slab_gap_eV": 3.429, "highest_filled_state_shares": {"O": 0.95, "Si": 0.0, "Hf": 0.05, "Tl": 0.0, "Ge": 0.0}, "lowest_empty_state_shares": {"O": 0.55, "Si": 0.01, "Hf": 0.12, "Tl": 0.08, "Ge": 0.24}, "threshold_shift_V": -1.393, "largest_force_left_eV_per_angstrom": 0.084, "dopants": {"Ge": {"effective_coordination_number": 4.39, "oxygen_bond_angstrom": 1.793, "share_of_its_oxygens_on_Si": 0.36, "share_of_its_oxygens_on_Hf": 0.64}, "Tl": {"effective_coordination_number": 4.57, "oxygen_bond_angstrom": 2.771, "share_of_its_oxygens_on_Si": 0.68, "share_of_its_oxygens_on_Hf": 0.37}}, "Si_O_Si_bridges": 43, "oxygens_on_one_Si": 10, "O_O_bonds": 0}, "structure_from_the_learned_potentials": {"cell_angstrom": [10.5, 10.5, 29.0], "elements": "O O O O O Si Si O Si Si Si O Si Si O O O Si O Si Si O O Si Si Si O O O O O Si O O O O O O O O Si O O O Si O O O O O O O O Si O O O Si Si O Si Si Si O Si O Si O O O O O Hf O O O Hf O Hf O O O O O O O Hf O O O Hf Hf O O O O Hf O O O O O O Hf Hf O Hf O Hf O O Hf O O Hf Hf O O Hf O Hf O Hf O Hf O Hf O O Hf O Hf O O Hf O O O O O O O Hf Hf O O O O O Tl O O Tl Tl O Tl Ge Ge Ge O Ge O", "tags": "101011000000111100101101001100010011001110100001010111001011010010110110211222221212112212212221212111111112222111222112211211122212121221211211111111111111111111", "positions_angstrom": [[9.482, 7.458, 10.413], [6.463, 9.793, 5.2], [8.391, 5.91, 12.282], [7.145, 3.904, 5.581], [7.819, 5.069, 14.644], [9.401, 0.758, 8.985], [5.062, 9.721, 6.038], [4.737, 3.018, 6.124], [2.286, 0.317, 6.118], [1.471, 7.931, 7.387], [6.609, 5.971, 8.473], [3.157, 4.156, 7.854], [2.687, 5.104, 11.811], [8.564, 6.126, 10.69], [1.175, 8.093, 8.981], [4.316, 5.003, 11.93], [5.326, 6.929, 8.099], [5.747, 4.28, 6.316], [2.172, 6.532, 12.371], [3.699, 2.698, 7.314], [0.197, 8.548, 10.189], [4.793, 2.511, 11.293], [3.79, 0.089, 5.482], [5.094, 3.678, 12.435], [8.681, 3.822, 6.149], [6.807, 9.943, 8.468], [10.028, 10.014, 9.827], [3.7, 8.28, 10.929], [4.597, 8.189, 5.929], [6.177, 4.528, 7.867], [0.676, 4.201, 8.493], [3.941, 1.875, 10.052], [8.748, 3.639, 7.769], [8.982, 10.395, 5.261], [1.921, 3.969, 12.613], [7.054, 6.128, 10.023], [1.889, 9.407, 6.83], [8.011, 6.479, 7.753], [9.766, 2.193, 9.693], [7.76, 0.651, 9.025], [2.155, 4.073, 9.134], [4.516, 2.015, 8.533], [3.272, 5.744, 15.362], [9.978, 0.842, 7.477], [9.97, 1.032, 5.862], [5.452, 10.163, 7.577], [8.366, 7.775, 5.438], [2.472, 2.636, 9.923], [2.732, 6.909, 7.135], [1.143, 8.733, 11.517], [0.962, 0.732, 5.254], [0.949, 0.12, 15.655], [3.846, 0.283, 10.298], [2.547, 8.067, 12.077], [9.45, 2.54, 5.502], [2.49, 1.681, 6.991], [5.286, 9.79, 12.279], [7.912, 9.303, 5.779], [4.762, 9.516, 10.787], [6.096, 9.318, 9.828], [9.066, 6.73, 6.493], [8.071, 4.516, 13.109], [4.341, 6.862, 6.789], [4.889, 5.607, 5.884], [2.46, 0.658, 15.269], [9.337, 5.275, 5.811], [9.731, 3.703, 9.036], [3.123, 8.522, 13.56], [0.046, 7.358, 6.823], [2.376, 5.229, 10.206], [9.272, 4.777, 10.127], [7.828, 9.237, 7.413], [9.574, 9.411, 22.26], [9.519, 9.453, 20.23], [5.851, 0.665, 14.178], [0.186, 0.661, 21.98], [6.905, 7.661, 23.351], [5.754, 2.411, 23.79], [4.314, 2.409, 22.27], [2.946, 9.403, 23.732], [4.27, 9.55, 20.134], [0.502, 5.912, 23.796], [3.979, 0.696, 18.214], [5.754, 5.914, 23.79], [5.394, 8.443, 14.759], [6.254, 3.999, 19.087], [6.906, 4.162, 23.356], [2.944, 5.906, 23.744], [8.414, 8.71, 15.7], [0.187, 4.159, 21.983], [9.571, 2.411, 22.262], [1.603, 7.561, 18.463], [2.909, 0.66, 21.785], [5.434, 4.159, 21.974], [2.945, 2.402, 23.749], [3.555, 9.949, 15.732], [9.572, 5.911, 22.259], [9.991, 7.881, 18.118], [0.502, 2.408, 23.8], [5.8, 4.912, 16.492], [7.201, 9.223, 19.387], [6.503, 1.08, 18.999], [7.631, 2.487, 15.639], [3.902, 3.849, 15.72], [8.557, 7.692, 19.642], [7.055, 6.37, 19.145], [10.122, 9.332, 16.64], [5.436, 7.657, 21.965], [4.317, 5.907, 22.269], [2.912, 7.647, 21.784], [8.193, 2.415, 23.728], [5.452, 9.738, 18.596], [8.488, 4.385, 17.486], [4.03, 2.45, 20.213], [1.654, 7.656, 23.369], [1.652, 4.156, 23.376], [8.162, 4.161, 21.771], [3.541, 7.244, 17.732], [5.259, 5.88, 18.397], [8.162, 0.665, 21.771], [6.903, 0.662, 23.353], [9.378, 5.868, 20.148], [5.099, 2.455, 18.576], [8.193, 9.412, 23.721], [2.595, 4.184, 19.698], [1.423, 7.993, 16.419], [8.412, 0.522, 19.562], [2.909, 4.149, 21.792], [0.503, 9.409, 23.797], [4.319, 9.408, 22.262], [5.162, 2.344, 16.517], [1.654, 0.657, 23.371], [1.479, 5.7, 19.162], [0.19, 7.662, 21.975], [8.177, 4.358, 19.524], [5.754, 9.411, 23.783], [8.194, 5.915, 23.723], [1.68, 9.45, 19.081], [8.164, 7.659, 21.768], [1.65, 2.349, 19.368], [6.474, 10.383, 16.663], [5.432, 0.661, 21.968], [2.635, 0.571, 19.698], [3.309, 7.687, 15.735], [4.193, 5.643, 20.046], [8.996, 2.484, 19.921], [4.687, 3.391, 13.971], [3.032, 0.646, 13.702], [3.749, 4.081, 17.937], [0.858, 1.82, 12.303], [9.383, 0.232, 17.786], [2.59, 2.235, 15.743], [0.182, 2.541, 17.239], [7.776, 1.279, 12.265], [6.712, 3.856, 12.431], [0.482, 4.928, 14.333], [7.411, 4.228, 16.123], [6.302, 1.352, 15.677], [4.444, 9.95, 13.865], [5.882, 7.987, 17.35], [6.68, 8.729, 15.949], [9.233, 3.438, 13.052]]}, "structure_after_r2SCAN": {"cell_angstrom": [10.5, 10.5, 29.0], "elements": "O O O O O Si Si O Si Si Si O Si Si O O O Si O Si Si O O Si Si Si O O O O O Si O O O O O O O O Si O O O Si O O O O O O O O Si O O O Si Si O Si Si Si O Si O Si O O O O O Hf O O O Hf O Hf O O O O O O O Hf O O O Hf Hf O O O O Hf O O O O O O Hf Hf O Hf O Hf O O Hf O O Hf Hf O O Hf O Hf O Hf O Hf O Hf O O Hf O Hf O O Hf O O O O O O O Hf Hf O O O O O Tl O O Tl Tl O Tl Ge Ge Ge O Ge O", "tags": "101011000000111100101101001100010011001110100001010111001011010010110110211222221212112212212221212111111112222111222112211211122212121221211211111111111111111111", "positions_angstrom": [[9.472, 7.522, 10.335], [6.463, 9.793, 5.2], [8.456, 6.016, 12.231], [7.145, 3.904, 5.581], [7.828, 5.22, 14.536], [9.382, 0.794, 8.977], [5.062, 9.721, 6.038], [4.737, 3.018, 6.124], [2.286, 0.317, 6.118], [1.471, 7.931, 7.387], [6.609, 5.971, 8.473], [3.157, 4.156, 7.854], [2.701, 5.187, 11.768], [8.577, 6.188, 10.641], [1.184, 8.125, 8.971], [4.332, 5.097, 11.82], [5.326, 6.929, 8.099], [5.747, 4.28, 6.316], [2.169, 6.615, 12.305], [3.699, 2.698, 7.314], [0.192, 8.601, 10.155], [4.838, 2.594, 11.234], [3.79, 0.089, 5.482], [5.141, 3.794, 12.342], [8.681, 3.822, 6.149], [6.807, 9.943, 8.468], [10.016, 10.056, 9.802], [3.682, 8.328, 10.865], [4.597, 8.189, 5.929], [6.177, 4.528, 7.867], [0.676, 4.201, 8.493], [3.951, 1.911, 10.054], [8.748, 3.639, 7.769], [8.982, 10.395, 5.261], [1.954, 4.061, 12.598], [7.053, 6.154, 10.014], [1.889, 9.407, 6.83], [8.011, 6.479, 7.753], [9.748, 2.223, 9.691], [7.744, 0.68, 8.991], [2.155, 4.089, 9.131], [4.516, 2.015, 8.533], [3.276, 5.896, 15.202], [9.978, 0.842, 7.477], [9.97, 1.032, 5.862], [5.452, 10.163, 7.577], [8.366, 7.775, 5.438], [2.48, 2.666, 9.926], [2.732, 6.909, 7.135], [1.119, 8.807, 11.484], [0.962, 0.732, 5.254], [0.961, 0.27, 15.476], [3.86, 0.324, 10.292], [2.535, 8.152, 12.021], [9.45, 2.54, 5.502], [2.49, 1.681, 6.991], [5.317, 9.824, 12.222], [7.912, 9.303, 5.779], [4.769, 9.542, 10.753], [6.105, 9.307, 9.806], [9.066, 6.73, 6.493], [8.099, 4.622, 13.034], [4.341, 6.862, 6.789], [4.889, 5.607, 5.884], [2.47, 0.812, 15.115], [9.337, 5.275, 5.811], [9.728, 3.728, 9.033], [3.104, 8.643, 13.476], [0.046, 7.358, 6.823], [2.353, 5.275, 10.166], [9.276, 4.831, 10.089], [7.828, 9.237, 7.413], [9.569, 9.571, 22.084], [9.52, 9.608, 20.051], [5.843, 0.831, 14.032], [0.181, 0.822, 21.804], [6.9, 7.821, 23.175], [5.749, 2.571, 23.614], [4.309, 2.57, 22.095], [2.941, 9.563, 23.557], [4.262, 9.718, 19.96], [0.496, 6.072, 23.62], [3.982, 0.861, 18.043], [5.749, 6.075, 23.614], [5.404, 8.6, 14.641], [6.259, 4.154, 18.918], [6.901, 4.322, 23.18], [2.939, 6.066, 23.568], [8.432, 8.859, 15.559], [0.182, 4.32, 21.808], [9.566, 2.572, 22.087], [1.6, 7.707, 18.298], [2.904, 0.82, 21.609], [5.429, 4.32, 21.798], [2.94, 2.562, 23.573], [3.58, 10.122, 15.597], [9.567, 6.072, 22.083], [10.007, 8.033, 17.955], [0.497, 2.569, 23.624], [5.798, 5.072, 16.348], [7.202, 9.396, 19.232], [6.512, 1.248, 18.822], [7.622, 2.652, 15.488], [3.884, 4.005, 15.59], [8.547, 7.851, 19.476], [7.045, 6.526, 18.999], [10.147, 9.482, 16.496], [5.43, 7.818, 21.789], [4.312, 6.068, 22.094], [2.906, 7.808, 21.608], [8.188, 2.575, 23.552], [5.457, 9.91, 18.437], [8.5, 4.551, 17.341], [4.019, 2.606, 20.041], [1.649, 7.817, 23.194], [1.647, 4.316, 23.2], [8.157, 4.321, 21.595], [3.545, 7.377, 17.586], [5.259, 6.034, 18.25], [8.156, 0.826, 21.595], [6.898, 0.822, 23.178], [9.377, 6.033, 19.974], [5.103, 2.611, 18.42], [8.188, 9.572, 23.545], [2.59, 4.334, 19.531], [1.446, 8.14, 16.257], [8.417, 0.681, 19.396], [2.904, 4.309, 21.616], [0.498, 9.569, 23.621], [4.314, 9.568, 22.086], [5.153, 2.5, 16.364], [1.649, 0.818, 23.196], [1.475, 5.834, 18.971], [0.185, 7.822, 21.8], [8.174, 4.517, 19.382], [5.749, 9.571, 23.608], [8.189, 6.075, 23.547], [1.684, 9.628, 18.844], [8.159, 7.819, 21.592], [1.65, 2.505, 19.163], [6.496, 10.549, 16.501], [5.427, 0.822, 21.793], [2.638, 0.732, 19.517], [3.336, 7.831, 15.61], [4.186, 5.792, 19.883], [9.007, 2.646, 19.75], [4.749, 3.525, 13.872], [3.054, 0.773, 13.551], [3.748, 4.232, 17.768], [0.836, 1.941, 12.32], [9.401, 0.392, 17.62], [2.58, 2.397, 15.563], [0.157, 2.695, 17.072], [7.8, 1.365, 12.239], [6.756, 3.984, 12.307], [0.488, 5.163, 14.294], [7.404, 4.38, 16.006], [6.297, 1.518, 15.531], [4.46, 10.08, 13.778], [5.88, 8.155, 17.203], [6.702, 8.888, 15.813], [9.252, 3.535, 12.992]]}, "run_times": ["melt and quench of 2 cells with the learned potential PET-MAD, 64 runs (162 atoms): 2,270 to 5,699 s each on 4 vCPUs (AMD EPYC, Intel Xeon).", "r²SCAN relaxation, 128 runs (162 atoms): 89 to 699 s each on 16 vCPUs (AMD EPYC, Intel Xeon).", "HSE06 single point, 4 runs (162 atoms): 408 to 1,136 s each on 16 vCPUs (AMD EPYC, Intel Xeon)."]}